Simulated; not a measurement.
{"formula": "Nb6VIn", "space_group": "Pm-3", "property": "relaxed structure and formation energy", "method": {"name": "r²SCAN", "program": "dft", "known_error": "On magnetic metals in our tests, it missed measured formation enthalpies by 0.08 eV per atom and volumes by 2% on average. Its competing phases and elements may have used any of our builds. Put on one zero, their energies agreed within 0.13 meV per atom in nine of ten, but about one magnetic run in fifty ended in another state."}, "notes": ["A learned potential took the relaxation's first steps, and DFT finished it. No distortion of lower symmetry was looked for, except any that an order of spins or orbitals brings, so the crystal may be unstable against one.", "The hull is built from a list of measured and predicted phases of these elements, in the same method. Most of those were relaxed by a learned potential and then loosely by DFT, which in a few left the potential's cell as it was.", "In our tests the cohesive energies of 22 transition metals missed by 0.4 eV per atom on average, and a compound carries its elements' errors in proportion.", "The states at the Fermi level are averaged over about 0.1 eV.", "The formation energy is relative to bcc Nb, bcc V and tetragonal In.", "Our list of phases has no other structure of this formula, so none was compared.", "r²SCAN can give a metal moments that are too large, or that the real one lacks, and can choose the wrong order."], "structure": {"cell": {"a": 5.24}, "sites": [["Nb", "6f", 0.2406, 0, 0.5], ["V", "1a", 0, 0, 0], ["In", "1b", 0.5, 0.5, 0.5]], "relaxed_in": "r²SCAN", "before_relaxation": {"source": "a calculated one from the Alexandria database", "space_group": "Pm-3", "cell": {"a": 5.261}, "sites": [["Nb", "6f", 0.2419, 0, 0.5], ["V", "1a", 0, 0, 0], ["In", "1b", 0.5, 0.5, 0.5]]}}, "values": {"formation_energy_eV_per_atom": -0.037, "energy_above_hull_meV_per_atom": 21, "cohesive_energy_eV_per_atom": 5.75, "band_gap_eV": 0.0, "states_at_fermi_level_per_eV_per_atom": 0.87, "unenhanced_sommerfeld_coefficient_mJ_per_K2_per_mol_of_atoms": 2.05, "density_g_per_cm3": 8.35, "volume_Å3_per_atom": 17.98, "magnetic_order": "ferromagnetic", "kind_of_order_is_decided_in_this_method": true, "net_moment_μB_per_formula_unit": 1.12, "dimensions_of_bonding": 3, "is_polar": false, "nearest_neighbours_Å": {"Nb–Nb": 2.52, "Nb–V": 2.91, "Nb–In": 2.95}, "neighbours": {"Nb": "10 Nb (1 at 2.52, 1 at 2.72 and 8 at 3.21 Å), 2 V at 2.91 Å and 2 In at 2.95 Å", "V": "12 Nb at 2.91 Å [distorted icosahedron]", "In": "12 Nb at 2.95 Å [icosahedron]"}, "lowest_mixture_of_other_formulas": [{"formula": "Nb", "share_of_atoms": 0.5}, {"formula": "Nb3In", "space_group": "P4/mmm", "share_of_atoms": 0.25, "formation_energy_eV_per_atom": -0.085, "structure_is_from": "Alexandria"}, {"formula": "NbV2In", "space_group": "Fm-3m", "share_of_atoms": 0.25, "formation_energy_eV_per_atom": -0.149, "structure_is_from": "our own calculations"}], "energy_above_that_mixture_meV_per_atom": 21}, "run_times": {"relaxation_and_ground_state": ["The learned potential PET-OMat, first guess at the structure, which DFT may not use (8 atoms): 9 s on 4 vCPUs (AMD EPYC).", "r²SCAN single point, 7 runs: from 8 s (8 atoms, 250 k-points, light settings) to 37 s (8 atoms, 1,024 k-points, spin-polarised) on 4 vCPUs (Intel Xeon), summing to 2.7 min.", "r²SCAN single point, 5 runs (spin-polarised): from 14 s (16 atoms, 128 k-points, light settings) to 2.6 min (32 atoms, 256 k-points) on 16 vCPUs (Intel Xeon), summing to 4.5 min.", "r²SCAN relaxation, 3 runs (spin-polarised, 4 steps): from 17 s (8 atoms, 250 k-points) to 1.7 min (32 atoms, 64 k-points) on 16 vCPUs (Intel Xeon), summing to 2.5 min.", "r²SCAN single point with band energies (8 atoms, 1,024 k-points, bands at 100 k-points, spin-polarised): 15 s on 16 vCPUs (Intel Xeon).", "Together these used 2.1 vCPU-hours."]}}